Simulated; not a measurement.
{"formula": "RbCuFe(PO4)2", "space_group": "P2_1/c", "property": "Bader charges", "method": {"name": "r²SCAN+U (U = 3 eV on Cu and 2.5 eV on Fe), with Bader's analysis of the density", "program": "our DFT code", "known_error": "In our tests on over 100 crystals, our DFT code's and VASP's mean charges of an element differed by 0.01 e in the median, and by about 0.3 e at most, in perchlorates, where our DFT code's match a calculation with all the electrons."}, "notes": ["Sites are numbered by element in the order of the structure's list, and are given only where an element's atoms differ by 0.05 e or more.", "A Bader charge is not an oxidation state: in a salt it's usually smaller, and in an alloy it also counts how the atoms share the space.", "Our own script averages the atoms' charges, and gives any maximum of the density on a bond between two like atoms of a non-metal or metalloid to those atoms.", "The remaining notes are on the crystal's structure and ground state.", "In our tests on ten oxides and oxychlorides of divalent Cu, the gap in r²SCAN with a U missed measured ones by 0.4 eV on average, and was from 1.0 too narrow to 0.4 too wide.", "r²SCAN+U can choose the wrong magnetic order, or give one to a crystal that really has none.", "Where Cu is beyond divalent, the gap and the moments can be false: r²SCAN with a U gave both to LaCuO₃, whose films are paramagnetic metals (Wang et al., arXiv:2504.07369, 2025)."], "structure": {"cell": {"a": 8.086, "b": 9.932, "c": 9.234, "beta": 116.37}, "sites": [["Rb", "4e", 0.1577, 0.1346, 0.0754], ["Cu", "4e", 0.4273, 0.1188, 0.5578], ["Fe", "4e", 0.2289, 0.6239, 0.2455], ["P", "4e", 0.1217, 0.5887, 0.8577], ["P", "4e", 0.4938, 0.1584, 0.8607], ["O", "4e", 0.0307, 0.5099, 0.2465], ["O", "4e", 0.102, 0.7104, 0.7497], ["O", "4e", 0.1062, 0.6312, 0.01], ["O", "4e", 0.3124, 0.5222, 0.9026], ["O", "4e", 0.3408, 0.6103, 0.4888], ["O", "4e", 0.3563, 0.2377, 0.8983], ["O", "4e", 0.394, 0.0375, 0.7451], ["O", "4e", 0.4505, 0.7432, 0.7548]], "relaxed_in": "r²SCAN+U (U = 3 eV on Cu and 2.5 eV on Fe)", "starting_structure": "a measured one from the Crystallography Open Database"}, "values": {"mean_charges_e": {"Rb": 0.9, "Cu": 1.27, "Fe": 2.07, "P": 3.87, "O": -1.5}, "charges_of_unlike_sites_e": {"O1": -1.51, "O2": -1.5, "O3": -1.51, "O4": -1.49, "O5": -1.53, "O6": -1.5, "O7": -1.47, "O8": -1.47}, "mean_basin_volumes_Å3": {"Rb": 24.5, "Cu": 10.4, "Fe": 7.7, "P": 2.8, "O": 14.8}}, "ground_state": {"method": "r²SCAN+U", "program": "our DFT code", "energy_above_hull_meV_per_atom": 0, "magnetic_order": "antiferromagnetic"}, "run_times": {"this_property": ["Our DFT code, r²SCAN+U single point with Bader charges (104 atoms, 36 k-points, spin-polarised): 7.2 min on 16 vCPUs (AMD EPYC)."]}}